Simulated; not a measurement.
{"formula": "Pd3Cd2In2", "space_group": "R-3m", "property": "optical response and colour of a metal", "method": {"name": "r²SCAN", "program": "dft", "known_error": "In our tests on 21 metals, its reflectance near 633 nm missed the measured one by 4 percentage points in the median, but by 19 to 28 in copper, TiN and AuAl₂, and in an earlier test by 38 in VN."}, "notes": ["The spectrum is that of independent particles, without local fields or spin–orbit coupling. The free electrons' damping isn't calculated, but taken as 0.1 eV. The transitions between bands are smeared by 0.1 eV, and their lifetimes, which would smooth peaks and dips, are left out.", "A reflectance is a flat surface's at normal incidence, and the colour is that of its mirror reflection in daylight. They and ε are means over polarisations. The film is free-standing and has that mean ε, and the sunlight is AM1.5G. The sphere is far smaller than the wavelength, and a value for a range is a mean over photon energy. The dip is the lowest clear local minimum from 390 to 750 nm, and its place is only rough.", "The lowest plasmon is taken as the first energy at which ε₁ rises through zero with an ε₂ under 2, or under 5 if that zero is sharp. The strongest peak of energy loss can lie far higher. Over 8 eV ε₁ often grazes zero, so the plasmon can be many eV wide, and another zero could have counted. Its energy hasn't been tested against measurement."], "values": {"unscreened_plasma_energy_of_free_electrons_eV": 6.03, "least_unscreened_plasma_energy_over_polarisations_eV": 4.8, "polarisation_of_plasmon_and_onset": "across c", "lowest_plasmon_eV": 10.69, "interband_onset_eV": null, "reflectance_percent": {"450 nm": 39, "550 nm": 67, "633 nm": 81, "650 nm": 83}, "permittivity_at_633_nm": {"ε1": -13, "ε2": 6.2}, "dip_in_reflectance": {"wavelength_nm": 410, "reflectance_percent": 37}, "interband_ε2": {"0.5 eV": 61, "0.75 eV": 56, "1 eV": 49, "1.25 eV": 29, "1.5 eV": 16, "2 eV": 5.5, "3 eV": 7.4, "5 eV": 5.4}, "plasmonic_quality_−ε1/ε2_at_633_nm": 2.1, "colour_CIELAB": {"L*": 86, "a*": 3, "b*": 26, "C*": 27}, "sunlight_absorbed_by_an_opaque_piece_percent": 27, "daylight_through_a_10_nm_film_percent": 50, "width_of_hyperbolic_range_eV": 0.0, "absorption_of_a_small_sphere_in_water_um2_per_um3": {"400 to 700 nm": 31, "700 to 1350 nm": 2.3}, "mean_interband_ε2_from_800_to_2500_nm": 41}, "structure": {"cell": {"a": 4.548, "c": 22.108}, "sites": [["Pd", "3a", 0, 0, 0], ["Pd", "6c", 0, 0, 0.257], ["Cd", "6c", 0, 0, 0.1313], ["In", "6c", 0, 0, 0.3832]], "relaxed_in": "r²SCAN", "starting_structure": "a calculated one from the Alexandria database"}, "ground_state": {"method": "r²SCAN", "program": "dft", "energy_above_hull_meV_per_atom": 6, "magnetic_order": "none"}, "notes_on_the_results": {"notes": ["The free electrons' plasma energy is 6.03 eV (6.6 across c and 4.8 along c). The plasmon is given for light polarised across c, where the crystal conducts best. That polarisation's ε₁ first rises through zero at 2.89 eV, but with an ε₂ of 6.9 that is too damped to count as a plasmon. The lowest zero that is sharp, or has little loss, is the plasmon at 10.69 eV.", "Up to 8 eV, the mean ε₂ of the transitions between bands has a local peak of 9.7 at 3.3 eV. For light polarised across c, the ε₂ of the transitions between bands is already over 1 at 0.3 eV, the lowest energy that is looked at, so no onset is given. A clear window, in which it stays under 1 just above the plasmon, is looked for only where the plasmon lies under 5 eV.", "At 633 nm, depending on the polarisation, it reflects 83% across c and 79% along c, a contrast of 4 points.", "Between 0.5 and 5 eV, a small sphere of it in water absorbs with its most prominent peak at 2.49 eV, where its cross-section for each volume is 49 μm² per μm³ and ε is −3.4 + 5.0i for the polarisation that absorbs most. By 5 eV that cross-section has risen further, to 84. The sphere's plasmon needs ε₁ near −3.5 and a small ε₂.", "From 2.89 eV to 3.04 eV, ε₁ is negative for one polarisation and positive for another, and that is the widest of several such stretches. But to count as hyperbolic it has to be larger in size than ε₂ in both, and no such range is 0.05 eV wide. Within that stretch it comes nearest at 2.98 eV, where ε is 0.42 + 7.5i across c and −0.41 + 7.2i along c."]}, "run_times": {"this_property": ["r²SCAN single point with independent-particle optics (7 atoms, 500 k-points, 116 bands, k·p interpolation between the k-points): 39 s on 4 vCPUs (AMD EPYC)."]}}